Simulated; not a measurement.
{"formula": "Sc2TeSe2", "space_group": "Immm", "property": "surface energy and band edges", "of": {"face": "(0 0 1)", "termination": "half a plane of Te, with Sc at 2.11 Å beneath it as cut"}, "method": {"name": "r²SCAN+rVV10 on a slab, with HSE06 for the band edges that are marked so", "program": "dft", "known_error": "In our tests on ten faces, ionisation energies were on average 0.4 eV off in HSE06 and 0.8 in r²SCAN, and up to 1.1 and 1.7 too low (MgO), and seven faces' affinities 0.3 and 0.4 eV off on average, and up to 0.9 and 1.2; the surface energy is untested."}, "notes": ["The cut leaves half of one plane on each side, and a face that ends in a whole plane can have very different values.", "The cut breaks 9.4 Sc–Te (2.90 Å) bonds per nm², for the two new faces together.", "The slab is bare and stoichiometric. A learned potential (PET-OMat) chose its cut and starting positions, from which r²SCAN+rVV10 relaxed it, with its middle held. A reconstruction may have been missed.", "The remaining notes are on the crystal's structure and ground state.", "Without spin–orbit coupling, a narrow gap in r²SCAN+rVV10 of a compound of Sb, Te, Hg or Tl can be too wide as well as too narrow.", "With spin–orbit coupling a gap in r²SCAN+rVV10 is usually too narrow, so it needn't be nearer the real one than the gap without."], "structure": {"cell": {"a": 3.96, "b": 5.354, "c": 12.522}, "sites": [["Sc", "4i", 0, 0, 0.1687], ["Te", "2b", 0, 0.5, 0.5], ["Se", "4j", 0.5, 0, 0.3142]], "relaxed_in": "r²SCAN+rVV10", "starting_structure": "a calculated one, made by putting other elements into a structure from the Materials Project or the Crystallography Open Database and relaxing it with the learned potential PET-OMat", "slab": {"atoms": 30, "thickness_A": 18.8, "surface_cell": {"a": 6.66, "b": 6.66, "gamma": 73.0}}}, "values": {"surface_energy_J_per_m2": 0.67, "ionisation_energy_eV": 6.07, "electron_affinity_eV": 5.18, "ionisation_energy_hse06_eV": 6.31, "electron_affinity_hse06_eV": 4.98, "gap_at_face_eV": 0.9, "tensile_surface_stress_averaged_over_directions_N_per_m": -0.3, "outer_atoms_move_out_from_slab_middle_A": {"Te": -0.1}}, "ground_state": {"method": "r²SCAN+rVV10", "program": "dft", "energy_above_hull_meV_per_atom": 33, "magnetic_order": "none"}, "notes_on_the_results": {"notes": ["The values leave out spin–orbit coupling, which takes the crystal's gap from 0.90 to 0.75 eV, and can move both band edges."]}, "run_times": {"this_property": ["The learned potential PET-OMat, first guess at the structure, which DFT may not use (5 atoms): 8 s on 4 vCPUs (AMD EPYC).", "The learned potential PET-OMat, screening and relaxations of candidate slabs, 3 runs (at most 128 atoms): from 29 s (1 face) to 2.7 min (14 faces) on 16 vCPUs (AMD EPYC), summing to 3.9 min.", "r²SCAN+rVV10 relaxation in a fixed cell, 6 runs (cell with vacuum): from 16 s (15 atoms, 36 k-points, 5 steps) to 37 s (40 atoms, 12 k-points, 6 steps) on 16 vCPUs (AMD EPYC), summing to 2.7 min.", "r²SCAN+rVV10 single point, 7 runs: from 13 s (10 atoms, 150 k-points) to 27 s (40 atoms, 24 k-points, cell with vacuum) on 16 vCPUs (AMD EPYC), summing to 2.3 min.", "r²SCAN+rVV10 single point, 5 runs: from 13 s (5 atoms, 224 k-points) to 47 s (30 atoms, 10 k-points, cell with vacuum) on 4 vCPUs (AMD EPYC), summing to 1.9 min.", "r²SCAN+rVV10 single point with band energies, 3 runs (cell with vacuum): from 39 s (30 atoms, 25 k-points, bands at 20 k-points) to 45 s (40 atoms, 24 k-points, bands at 21 k-points) on 16 vCPUs (AMD EPYC), summing to 2.1 min.", "r²SCAN+rVV10 single point with band energies, 2 runs (5 atoms, bands at 1 k-point): 8 s (135 k-points) and 8 s (144 k-points) on 4 vCPUs (AMD EPYC).", "HSE06 single point with band energies (5 atoms, 135 k-points, bands at 8 k-points): 21 s on 16 vCPUs (AMD EPYC).", "HSE06 single point, 3 runs (cell with vacuum): from 6.1 min (15 atoms, 15 k-points) to 19 min (30 atoms, 10 k-points) on 16 vCPUs (AMD EPYC), summing to 32 min.", "Together these used 12 vCPU-hours.", "These runs were for 3 cuts of its faces together."]}}